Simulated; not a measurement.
{"formula": "Zr6CoGa2", "space_group": "P-62m", "property": "vacancy", "of": {"defect": "Ga vacancy", "charge": 0}, "method": {"name": "r²SCAN supercell, relaxed in a fixed cell", "program": "dft", "known_error": "In 25 pure metals the vacancy's energy was 0.3 eV from the measured one on average and up to 1.1 eV off; no alloy or metallic compound was checked, and of magnetic compounds only two oxides, whose O vacancies were 0.3 and 0.9 eV too high."}, "notes": ["It is in a ferromagnetic supercell of 54 atoms that repeats every 10.3 Å.", "In the compound the chemical potential of Ga is at most its element's, and wherever it is lower, the vacancy costs less by as much.", "The remaining notes are on the crystal's structure and ground state.", "r²SCAN puts the magnetic metals Cr, Fe and Co too low in energy beside many of their compounds, so one that has been made can seem unstable, most of all where that element is among its competing phases."], "caution": "The crystal's structure or ground state is in some doubt; see the notes after the results.", "values": {"formation_energy_with_its_atom_put_in_its_element_eV": 3.32, "the_same_with_no_atom_moved_eV": 3.41, "element_as": "α-Ga (space group Cmce)", "change_of_net_moment_muB": -3.3}, "structure": {"cell": {"a": 7.83, "c": 3.362}, "sites": [["Zr", "3f", 0.4049, 0, 0], ["Zr", "3g", 0.7523, 0, 0.5], ["Co", "1a", 0, 0, 0], ["Ga", "2d", "1/3", "2/3", 0.5]], "relaxed_in": "r²SCAN", "starting_structure": "a calculated one from the Materials Project"}, "ground_state": {"method": "r²SCAN", "program": "dft", "energy_above_hull_meV_per_atom": 11, "magnetic_order": "ferromagnetic", "kind_of_order_is_decided_in_this_method": false}, "notes_on_the_results": {"notes": ["Relaxing moves the nearest atoms: 9 Zr by between 0.06 Å inwards and 0.04 Å outwards; 2 Ga by 0.08 Å outwards.", "A learned potential (PET-OMat) gave DFT its first guess, and found no other low minimum by pushing the atoms around this vacancy.", "The remaining notes are on the crystal's structure and ground state.", "The magnetic order is undecided, since the lowest states are too close to rank with confidence. DFT often gives a metal weak moments that the real one lacks, so this one's may not be real."]}, "run_times": {"this_property": ["The learned potential PET-OMat, relaxations of a supercell with a vacancy (53 atoms, 1 defect position): 25 s on 16 vCPUs (Intel Xeon).", "r²SCAN relaxation in a fixed cell, 3 runs (3×3×3 k-mesh, spin-polarised): from 2.5 min (54 atoms, 4 steps) to 8.6 min (53 atoms, 5 steps) on 16 vCPUs (Intel Xeon), summing to 18 min.", "r²SCAN single point, 3 runs (spin-polarised): from 90 s (9 atoms, 1,050 k-points) to 16 min (53 atoms, 175 k-points) on 16 vCPUs, summing to 20 min.", "r²SCAN single point (9 atoms, 162 k-points, spin-polarised): 41 s on 4 vCPUs (Intel Xeon 6975P-C).", "Together these used 10 vCPU-hours.", "Its runs, timed or not, include those on the perfect crystal, but not any shared ones behind its element's energy."]}}